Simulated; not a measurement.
{"formula": "CaNiSn", "space_group": "P4/nmm", "property": "band gap", "method": {"name": "HSE06, without phonons or spin–orbit coupling", "program": "dft", "known_error": "In our tests HSE06 closed several narrow gaps, of up to 0.3 eV, and an optical one of 0.75 eV. A zero can also be false where the real crystal has a lower symmetry."}, "caution": "The crystal's structure or ground state is in some doubt; see the notes after the results.", "values": {"band_gap_eV": 0.0, "band_gap_with_spin_orbit_eV": null}, "structure": {"origin_choice": 2, "cell": {"a": 4.447, "c": 6.797}, "sites": [["Ca", "2c", 0.25, 0.25, 0.3102], ["Ni", "2a", 0.75, 0.25, 0], ["Sn", "2c", 0.25, 0.25, 0.8084]], "relaxed_in": "r²SCAN", "starting_structure": "a calculated one from the Alexandria database"}, "ground_state": {"method": "r²SCAN", "program": "dft", "energy_above_hull_meV_per_atom": 14, "band_gap_eV": 0.0, "band_gap_with_spin_orbit_eV": 0.0, "magnetic_order": "none"}, "notes_on_the_results": {"notes": ["HSE06 with spin–orbit coupling wasn't run, since so plain a metal would have no gap with it either.", "The remaining notes are on the crystal's structure and ground state.", "Another structure of this formula, one built by analogy with a form of CaPdSn, in space group Pnma, lies 9 meV per atom below the crystal."]}, "run_times": {"this_property": ["HSE06 single point with band energies (6 atoms, 108 k-points, bands at 5 k-points): 24 s on 16 vCPUs (Intel Xeon)."]}}